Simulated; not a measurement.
{"formula": "C5H8AgBrN2", "space_group": "C2/m", "property": "band gap", "method": {"name": "HSE06, without phonons or spin–orbit coupling, but for the values that name the coupling", "program": "dft", "known_error": "In our tests on 80 compounds of Cu or Ag, HSE06 missed the measured gap by 0.35 eV on average, and was usually too narrow."}, "notes": ["HSE06's band edges were sought on its k-mesh, at points where the ground state's bands lie at or near their edges, and where its own levels pointed to a narrower gap. So a place that symmetry doesn't fix is usually taken from those bands, and is only rough.", "Coordinates of k are in the reciprocal axes of the conventional cell."], "structure": {"cell": {"a": 15.533, "b": 6.142, "c": 8.185, "beta": 109.84}, "sites": [["Ag", "2a", 0, 0, 0], ["Ag", "2b", 0, 0.5, 0], ["C", "4i", 0.1022, 0, 0.6791], ["C", "4i", 0.1329, 0, -0.0033], ["C", "4i", 0.2117, 0, 0.3149], ["C", "4i", 0.2566, 0, 0.9122], ["C", "4i", 0.2871, 0, 0.0885], ["N", "4i", 0.1625, 0, 0.8593], ["N", "4i", 0.2105, 0, 0.1368], ["H", "4i", 0.1438, 0, 0.5957], ["H", "4i", 0.2825, 0, 0.4024], ["H", "4i", 0.2936, 0, 0.8219], ["H", "4i", 0.3557, 0, 0.1817], ["H", "8j", 0.0591, 0.1452, 0.6529], ["H", "8j", 0.1765, 0.1448, 0.3377], ["Br", "4i", 0.4436, 0, 0.6776]], "relaxed_in": "r²SCAN+rVV10", "starting_structure": "a measured one from the Crystallography Open Database"}, "values": {"band_gap_eV": 3.62, "gap_type": "indirect", "valence_top_at": "zone-boundary point k = (1, 0, −0.5)", "conduction_bottom_at": "near k = (0, 0.55, 0)", "least_direct_gap_eV": 3.85, "least_direct_gap_at": "zone-boundary point k = (1, 0, −0.5)", "band_gap_with_spin_orbit_eV": 3.61}, "ground_state": {"method": "r²SCAN+rVV10", "program": "dft", "energy_above_hull_meV_per_atom": 223, "band_gap_eV": 2.78, "magnetic_order": "none"}, "notes_on_the_results": {"notes": ["The gap with spin–orbit coupling is HSE06's, less the 0.01 eV that the coupling takes from the gap in r²SCAN on this structure.", "The remaining notes are on the crystal's structure and ground state.", "Its volume ends 6% smaller than in the measured structure from which it began. The calculation leaves out thermal and zero-point expansion."]}, "run_times": {"this_property": ["HSE06 single point with band energies (34 atoms, 36 k-points, bands at 5 k-points): 30 s on 16 vCPUs (AMD EPYC).", "r²SCAN single point (34 atoms, 36 k-points): 8 s on 4 vCPUs (AMD EPYC).", "r²SCAN single point (34 atoms, 96 k-points): 9 s on 16 vCPUs (AMD EPYC).", "r²SCAN single point with band energies, 4 runs (34 atoms, 36 k-points): from 6 s (bands at 10 k-points) to 13 s (bands at 87 k-points) on 16 vCPUs (AMD EPYC), summing to 36 s.", "r²SCAN+SOC single point with band energies (34 atoms, 36 k-points, with a search for the band edges over many further k-points): 19 s on 16 vCPUs (AMD EPYC).", "Together these used 26 vCPU-minutes.", "Of these, the runs added for a study of the band edges with spin–orbit coupling (methods run: r²SCAN, r²SCAN+SOC) used 18 vCPU-minutes.", "A calculation may also rest on runs that weren't added for it."]}}